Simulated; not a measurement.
{"film": "NiSi2", "face": "NiSi₂(111)", "precursor": "Ni(iPr-dad)2", "co_reactants": ["SiH3N(CH3)2"], "abbreviations": {"iPr-dad": "1,4-diisopropyl-1,4-diazabutadiene, C8H16N2"}, "about": "A calculated cycle of thermal atomic layer deposition (ALD), in growth on one face of the film itself, so it says nothing of nucleation on another material. Its values are calculated, and use a measurement only where they say so. The precursor and the process may never have been tried, and volatility wasn't calculated. * marks an adsorbed species, (g) a gas and (s) a solid. Formulas show which atoms are joined, and no multiple bonds.", "caveat": "In rev-vdW-DF2's tests of this slab with Cl, CO and an adatom, a finer k-mesh than the energies' moved an energy of adsorption by up to 0.02 eV (2.5%), a wider cell (where the site was the same) by 0.009 eV (1.1%), and more held layers by 0.01 eV (1.2%), where the percentages are of those energies' mean size.", "series": ["Thermal ALD on NiSi₂(111) with SiH3N(CH3)2, in which the metal's precursor changes", "Thermal ALD on NiSi₂(111) from Ni(iPr-dad)2, in which the co-reactant changes", "Thermal ALD from Ni(iPr-dad)2 and SiH3N(CH3)2, in which the film or its face changes"], "conditions": "Ni(iPr-dad)2 at 10 Pa for 2 s, then SiH3N(CH3)2 at 100 Pa for 10 s, each followed by 5 s in vacuum.", "method": {"slab": "The slab was cut from the crystal at rev-vdW-DF2's lattice (a = 5.437 Å), and is 10.9 Å thick, with its lowest 50% of atoms held and Si outermost. In rev-vdW-DF2 it had the lowest surface energy of 18 endings of 9 low-index faces that aren't polar, each in its smallest cell, at chemical potentials midway between those of the film's equilibria with its two neighbouring solids.", "dft": "Plane-wave PAW DFT in our DFT code. Each adsorbed fragment and each step was calculated alone on a slab about 11 to 14 Å wide. Learned potentials proposed poses and paths, and rev-vdW-DF2 gave the structures and the adsorbates' harmonic vibrations. r²SCAN+rVV10, optB88-vdW and RPBE are single points on those. optB88-vdW is close kin to rev-vdW-DF2, so their agreement shows little. RPBE has no dispersion, and can leave a molecule unbound on those structures, which acts as a false barrier to its landing, so its kinetics means little for bulky precursors.", "network": "The steps were listed by rule: the loss of each ligand, the scissions of small fragments, chosen transfers of H and of ligands, and the ways to volatile products. A step outside that list may be faster. A metal complex or silane that any of our cycles doses is taken only in the pose in which it lands, even where a step makes it on the face. Some have a form that is lower by 0.2 to about 2 eV, so such a step can be far too slow. A larger ligand breaks down only by the one or two routes that a rough search with the learned potential PET-MAD found easiest, and takes H in one order. That choice matters: for one Ru precursor, adding other cycles' carbon fragments cut the growth 7 to 600 times, and the precursor's own deposition thousands of times.", "rates": "Harmonic transition-state theory, on the adsorbates' own modes less a saddle's lowest, with those under 50 cm⁻¹ raised to that, and ideal gases with their full entropy. There's no tunnelling, and equivalent paths count once. Diffusion and a molecule's landing in its adsorbed state are assumed to have no barrier. An atom joins or leaves a solid, with no barrier, as a bare adatom. On a flat face a lone one usually lies well above the solid, so the last ligand may leave more easily at a real step or island. A metal atom can also do so with one of the face's O, as at a kink, and in a further run with one halogen. Either can give etching, which may or may not be real. Where DFT's layers of a compound film's own elements, or of Al or Zn, gather into islands, atoms also pass straight between those and the solids, which can speed etching as well as growth, though a step's values are a lone adatom's. Other atoms first have to leave theirs.", "simulation": "Our own mean-field rate equations, with 15 sites a nm² and nothing fitted to measurements, ran from the clean face for up to 100 cycles. Residues can go on building up for thousands, so even a growth that isn't marked as still changing may later fall, or stop. By-products never return, one with a metal, Si or B but no C or H leaves no faster than its vapour pressure in that functional allows (where it isn't also a reactant, and the calculated solids and 100 Pa of O2 can make it up; RPBE's is often many powers of ten above the others', and can give false etching), and the face keeps its structure. In a cycle, residues stay on top and block the face, and a solid that their chemical potentials favour is only noted. The precursor was also run by itself, on the steps that all its cycles on this face share, and once more with its metal's carbides, nitrides, oxides and phosphides free to grow and one atomic layer of the film within reach. Any carbon of its own can also become graphite, with no barrier, in a third such run, and in no other. In those three its own O, and its N except on a nitride, are crowded as its other fragments are. No other solid has a surface of its own, so the model can miss the growth of an oxide that ends a real window. The cycles ended sooner only where they repeated exactly, or were very slow to integrate. Any others are marked as still changing if their deposit varied by over 5% plus 0.005 atoms a nm² in the last 30, unless they swing. A swing's mean can depend on the time steps. The metal and each calculated compound of the film's two elements can grow, with no barrier to nucleation or to mixing, though a bare metal atom reaches a compound only through its pure solid, and one atomic layer of the earlier film can react in each cycle, or in the whole of a reactant's run by itself. Many windows rest on that depth. Si or B that nothing takes up stays adsorbed, so its dose limits itself by assumption. Bare foreign adatoms that are under 1e-20 a site name no solid, unless the face also holds islands of them, or bare carbon chains.", "crowding": "A fragment's binding weakens as in DFT's layers of it, or of one with the same two or more atoms other than H, and steeply beyond the densest, which a small cell can make too sharp for a large ligand. Any other, and NH3, is raised by the layer's spreading pressure times its van der Waals footprint, and if it's volatile by at most its binding. Any attraction in DFT's layers is left out, unless single atoms gather into islands. A gas with a calculated vapour pressure counts as volatile above 1e-4 Pa, a sharp switch that can itself start or stop the growth. Only this cycle's own layers lend their curves, so another cycle on this face may crowd the same fragment differently. A molecule that may lie on top of the layer takes almost no room, so one that evaporates slowly can pile up past a layer. A metal complex's saddle is raised as its reactants are, and any other by the mean of its two sides. There are no hydrogen bonds between unlike species, so NH3 and H2O are hindered too much. In 5678 of our rev-vdW-DF2 calculations of a fragment or a saddle in a layer of another, made after this rule was chosen, the mean rise was 0.52 eV, and 0.80 eV by this rule, whose mean error was 0.50 eV (77% of the rises' mean size). 40% of those layers were of O, CO, Cl or F, and 75% on pure metals. A full layer can jam, since a step's products need their whole size in it, which can give a false lack of growth. Growth can be very sensitive to those sizes: making one residue 7% smaller cut one cycle's a hundredfold, and giving fragments that differ only in H their own sizes, in place of one, moved some onsets by over 200 K, in several functionals alike. The model also assumes that H crowds only H, that bare metal atoms crowd only each other, that a co-reactant's own O, N, halogen, Si, B, Al or Zn species crowd only each other (but for O beside a halide or oxide precursor), and that all the rest crowd each other. In DFT's layers those groups do crowd each other. The assumption stands in for a real layer's defects and for reactions on top of it, so the groups' amounts can add up to more than a real face holds. One further run has a single group. Where a layer was calculated in two cells, and its lone fragment binds more strongly in the wider one than in the narrower, that gain is left out, as is any smaller repulsion."}, "checks_against_measurements": ["This model missed our pass mark against published processes (70% of each outcome right, and temperatures within 50 K, better than guessing their median and 75% in order). So did an earlier version, whose cases guided its changes. It ran at its own doses, on flat faces, and is fitted to no case, but wasn't built blind to any. Growth counted, self-limited or not, at any temperature that the paper tried, unless one foreign solid stayed favoured. The figures are rev-vdW-DF2's. Its new cases are too few for a pass. Of 6 processes that grew the metal, it grew it in 3, but all of those are just old cases with one more dose. In 6 that grew an oxide or a nitride, it grew no metal, but nothing else either. For 7 precursors, its temperatures of decomposition were a mean 219 K from the published ones (42% of the absolute temperature; +162 K with its sign), or 120 K (23%; +40 K) if their carbon can become graphite, against 85 K for guessing their median. Many of the published ones are only upper bounds, and one is disputed. On the old cases, which are no test of the changes, it grew the metal in 19 of the 24 that did (RPBE in 4, and rev-vdW-DF2 in 2 if every adsorbate crowds every other), and wrongly in 3 of the 11 that didn't. It was off by 78 K (16%; +58 K) in 18 lowest reported temperatures of growth, against 47 K for guessing, and by 267 K (50%; +255 K) in 8 of decomposition, or 126 K (24%; +37 K) with graphite, against 86 K. Temperatures outside 50 to 650 °C count as those ends, and without graphite 9 of the 15 precursors didn't decompose below 650 °C. Most of the processes that grew the metal burn the ligands of Ru, Rh or Ir, and none confirms the model's growth from a chloride, or of a silicide or an aluminide.", "Against the tabulated enthalpies of 26 whole reactions of 12 precursors (halides, carbonyls and RuO₄), for each molecule of precursor, the mean absolute error was 1.57 eV (47% of the mean size) in rev-vdW-DF2, 1.59 (47%) in r²SCAN+rVV10, 1.94 (57%) in optB88-vdW and 1.76 (52%) in RPBE. Every one was too far uphill in every method, so the methods' spread doesn't show this error. VASP repeated three of them in all but RPBE, and was a further 0.05 to 0.36 eV uphill (2% to 13% of the error). In rev-vdW-DF2, 93 differences between them of over 0.3 eV (5.1 on average) were 15% off, and 95% had the right sign. So rev-vdW-DF2 missed our pass mark (0.5 eV and 15%). For 3 that burn two precursors' ligands, the mean absolute error was 5.53 eV (8.9% of the mean size) in rev-vdW-DF2, 4.46 (7.1%) in r²SCAN+rVV10, 5.67 (9.1%) in optB88-vdW and 4.88 (7.8%) in RPBE. So rev-vdW-DF2 missed our pass mark (the same).", "Against 15 barriers of small molecules on Ru, Rh, Ir and NiAl, derived from measurements (three are those of functionals that match molecular beams, one of them RPBE), the mean absolute error was 0.41 eV (46% of the mean size) in rev-vdW-DF2, 0.50 (55%) in r²SCAN+rVV10, 0.35 (39%) in optB88-vdW and 0.16 (18%) in RPBE. On average rev-vdW-DF2 put the 7 from the gas 0.56 eV (77%) too low, the 5 splittings on the surface 0.29 eV (31%) too low and the 3 recombinations 0.28 eV (22%) too high. In rev-vdW-DF2, 29 differences between them of over 0.2 eV (0.87 on average) were 58% off, and 86% had the right sign. So rev-vdW-DF2 missed our pass mark (0.2 eV and 25%, with differences under 50% off and 85% right in sign). RPBE met it. Trends between faces are barely tested. No measured case had a halogen, a precursor or a large ligand, or was on Mo or a silicide.", "Against 9 binding energies of H, O and small molecules on Ru, Rh and Ir, derived from measurements, the mean absolute error was 0.33 eV (29% of the mean size) in rev-vdW-DF2, 0.49 (43%) in r²SCAN+rVV10, 0.33 (29%) in optB88-vdW and 0.29 (25%) in RPBE. In rev-vdW-DF2, all of them were too strong. RPBE's error is mostly that of NH₃ and two alkanes, which it binds too weakly or not at all. In rev-vdW-DF2, 7 differences between them of over 0.2 eV (0.61 on average) were 25% off, and 100% had the right sign. So rev-vdW-DF2 missed our pass mark (0.2 eV and 25%, with differences under 50% off and 85% right in sign). Trends between faces are barely tested. No measured case had a halogen, a precursor or a large ligand, or was on Mo or a compound."], "this_network": {"fragments": 88, "steps": {"with a saddle": 117, "with no saddle on their lowest proposed path": 2, "with an estimated top": 3}, "layers": 16}, "how_steps_are_given": "Each functional's list is the reaction energy and the barrier (electronic, in eV), and log10 of the rate constant per second at 200, 300 and 400 °C. All are for the bare face, and count from reactants that lie apart, so crowding changes them. A rate is the constant times each reactant's coverage, and a landing's is for one site at its dose's pressure. The bonds and the prefactor are rev-vdW-DF2's, and the prefactor goes with the electronic barrier at 300 °C. The lists of fastest steps rank only scissions, chosen transfers and desorption, and not additions or most other reverse steps, which may be faster.", "cycle": {"simulation": "rev-vdW-DF2's at 350 °C", "outcome": "self-limited growth, with solid C favoured", "its last cycle's balance for each Ni atom, to two figures, without traces but with side reactions, which an endless supply of gas can make huge": "Ni(iPr-dad)2(g) + 2 SiH3N(CH3)2(g) → NiSi2(s) + 3.2 CH3C(CH2)NH2(g) + 2 CH3NCH2(g) + 0.79 CH2CNH(g) + 1.6 C2H4(g) + 0.88 C2H2(g) + 0.051 HCN(g) + 3.7 H2(g)", "route": "One closed route along that cycle's net flows, for one unit of NiSi2. Others run beside it, so its net reaction needn't be the balance.", "net": {"reaction": "Ni(iPr-dad)2(g) + 2 SiH3N(CH3)2(g) → NiSi2(s) + 4 CH3C(CH2)NH2(g) + 2 CH3NCH2(g) + 2 C2H4(g) + 2 H2(g)", "electronic energy, and free energy at 200, 300 and 400 °C with each gas at 1 bar, in eV": {"rev-vdW-DF2": [3.46, -2.35, -3.47, -4.6], "r²SCAN+rVV10": [3.77, -2.04, -3.17, -4.29], "optB88-vdW": [3.92, -1.89, -3.01, -4.14], "RPBE": [1.36, -4.45, -5.58, -6.7]}, "agreement": "The functionals agree on the sign at 300 °C, where they differ by up to 2.57 eV, or 67% of its mean size.", "by_other_methods": {"about": "Enthalpy at 298 K, partly from measurement. The gases and the solid's free atoms are in each method, in Gaussians, with rev-vdW-DF2's vibrations. The atoms condense by their elements' measured enthalpies of sublimation (CRC Handbook, 2000), and a compound forms from its elements in rev-vdW-DF2. It has no spin–orbit coupling, whose lowering of a heavy atom would put deposition further downhill. No rate or simulation uses it. Against the tabulated enthalpies of 12 reductions of gaseous halides and oxides by H₂, the mean absolute error was 0.46 eV (20% of the mean size) in ωB97M-V, 0.55 (23%) in ωB97M(2) and 0.35 (15%) in CCSD(T). So ωB97M-V missed our pass mark (0.5 eV and 15%). On the 26 reactions by which the slabs' methods were checked, the mean absolute error was 0.72 eV (21% of the mean size) in ωB97M-V, 0.85 (25%) in ωB97M(2) and 0.32 (9.4%) in CCSD(T). On the 3 that burn ligands, the mean absolute error was 1.68 eV (2.7% of the mean size) in ωB97M-V, 1.68 (2.7%) in ωB97M(2) and 0.32 (2.1%) in CCSD(T) (on the 1 that gave a value). No scored case had Rh or Ir. The double hybrid ωB97M(2) can break down on Ni and Co complexes: it gives 4.0 eV for Ni(CO)4 → Ni + 4 CO, over twice CCSD(T)'s 1.9. No scored case had Co.", "enthalpy_at_25_°C_eV": {"ωB97M-V": 2.57, "ωB97M(2)": 3.2}}}, "doses": [{"dose": "Ni(iPr-dad)2", "sum": "Ni(iPr-dad)2(g) + 2 Si* → NiSi2(s) + 8/3 CH3C(CH2)NH2(g) + 4/3 CH2C(CH2)N* + 2 C2H4(g)", "steps": [{"step": "Ni(iPr-dad)2(g) → Ni(iPr-dad)2*", "rev-vdW-DF2": [-1.28, 0.0, 3.6, 3.6, 3.6], "r²SCAN+rVV10": [-1.39, 0.0, 3.6, 3.6, 3.6], "optB88-vdW": [-1.49, 0.0, 3.6, 3.6, 3.6], "RPBE": [0.45, 0.45, -7.7, -6.6, -5.9]}, {"step": "Ni(iPr-dad)2* → Ni(iPr-dad)* + iPr-dad*", "note": "Its top isn't a converged saddle, but is held where a learned potential's was.", "rev-vdW-DF2": [-3.21, 0.69, 5.2, 6.5, 7.4], "r²SCAN+rVV10": [-3.64, 0.8, 4.0, 5.5, 6.6], "optB88-vdW": [-3.08, 0.62, 6.0, 7.1, 7.9], "RPBE": [-2.38, 0.96, 2.4, 4.2, 5.4], "log10_prefactor": 12.6}, {"step": "Ni(iPr-dad)* → Ni* + iPr-dad*", "rev-vdW-DF2": [-0.31, 0.65, 5.8, 7.0, 7.8], "r²SCAN+rVV10": [-0.31, 0.77, 4.5, 5.9, 6.9], "optB88-vdW": [-0.37, 0.61, 6.3, 7.4, 8.1], "RPBE": [-0.56, 0.46, 7.9, 8.7, 9.3], "bonds_at_the_saddle": "Ni–N 2.71 Å", "log10_prefactor": 12.7}, {"step": "iPr-dad* → CH3CH(CH3)NCHCNCH(CH3)CH3* + H*", "times": "2", "rev-vdW-DF2": [0.47, 1.18, 2.1, 4.0, 5.3], "r²SCAN+rVV10": [0.42, 1.18, 2.1, 4.0, 5.4], "optB88-vdW": [0.55, 1.3, 0.8, 2.9, 4.4], "RPBE": [0.62, 1.32, 0.6, 2.7, 4.3], "bonds_at_the_saddle": "C–H 1.48 Å", "log10_prefactor": 14.4}, {"step": "CH3CH(CH3)NCHCNCH(CH3)CH3* → CH3CH(CH3)NCHCNC(CH3)CH3* + H*", "times": "2", "rev-vdW-DF2": [0.33, 0.66, 7.3, 8.3, 9.0], "r²SCAN+rVV10": [0.28, 0.67, 7.3, 8.3, 9.0], "optB88-vdW": [0.33, 0.69, 7.0, 8.0, 8.8], "RPBE": [0.43, 0.74, 6.5, 7.6, 8.4], "bonds_at_the_saddle": "C–H 1.66 Å", "log10_prefactor": 14.1}, {"step": "CH3CH(CH3)NCHCNC(CH3)CH3* → CH3CH(CH3)NCHCNC(CH2)CH3* + H*", "times": "2", "rev-vdW-DF2": [-0.1, 0.8, 6.6, 7.9, 8.8], "r²SCAN+rVV10": [-0.3, 0.8, 6.6, 7.9, 8.8], "optB88-vdW": [-0.14, 0.8, 6.6, 7.8, 8.8], "RPBE": [-0.14, 0.78, 6.8, 8.0, 8.9], "bonds_at_the_saddle": "C–H 1.56 Å", "log10_prefactor": 14.9}, {"step": "CH3CH(CH3)NCHCNC(CH2)CH3* → CH3CH(CH3)NCHC* + CH3C(CH2)N*", "times": "2", "rev-vdW-DF2": [-0.04, 1.01, 2.7, 4.5, 5.8], "r²SCAN+rVV10": [0.01, 1.08, 1.9, 3.9, 5.2], "optB88-vdW": [-0.08, 0.98, 3.0, 4.7, 6.0], "RPBE": [-0.1, 1.05, 2.3, 4.1, 5.5], "bonds_at_the_saddle": "N–C 1.99 Å", "log10_prefactor": 13.4}, {"step": "CH3CH(CH3)NCHC* → CH3C(CH3)NCHC* + H*", "times": "2", "rev-vdW-DF2": [0.86, 1.31, 0.4, 2.5, 4.1], "r²SCAN+rVV10": [0.79, 1.34, 0.1, 2.3, 3.8], "optB88-vdW": [0.87, 1.34, 0.1, 2.3, 3.8], "RPBE": [0.88, 1.49, -1.5, 1.0, 2.7], "bonds_at_the_saddle": "C–H 1.78 Å", "log10_prefactor": 14.1}, {"step": "CH3C(CH3)NCHC* → CH3C(CH2)NCHC* + H*", "times": "2", "rev-vdW-DF2": [0.01, 0.57, 7.3, 8.1, 8.7], "r²SCAN+rVV10": [-0.08, 0.56, 7.5, 8.3, 8.8], "optB88-vdW": [-0.02, 0.58, 7.3, 8.1, 8.7], "RPBE": [0.2, 0.71, 5.9, 6.9, 7.7], "bonds_at_the_saddle": "C–H 1.61 Å", "log10_prefactor": 13.2}, {"step": "CH3C(CH2)NCHC* → CH2C(CH2)NCHC* + H*", "times": "2", "rev-vdW-DF2": [-0.27, 0.67, 6.4, 7.4, 8.1], "r²SCAN+rVV10": [-0.43, 0.65, 6.7, 7.6, 8.3], "optB88-vdW": [-0.26, 0.71, 6.0, 7.1, 7.9], "RPBE": [-0.14, 0.83, 4.7, 6.0, 7.0], "bonds_at_the_saddle": "C–H 1.65 Å", "log10_prefactor": 13.3}, {"step": "CH2C(CH2)NCHC* → CH2C(CH2)N* + CHC*", "times": "2", "rev-vdW-DF2": [0.5, 1.46, -0.8, 1.8, 3.7], "r²SCAN+rVV10": [0.45, 1.45, -0.7, 1.9, 3.8], "optB88-vdW": [0.41, 1.36, 0.3, 2.7, 4.5], "RPBE": [0.34, 1.43, -0.5, 2.1, 3.9], "bonds_at_the_saddle": "C–N 2.22 Å", "log10_prefactor": 14.7}, {"step": "CH2C(CH2)N* + H* → CH2C(CH2)NH*", "times": "2/3", "rev-vdW-DF2": [-0.43, 0.92, 3.6, 5.2, 6.4], "r²SCAN+rVV10": [-0.38, 1.05, 2.2, 4.0, 5.4], "optB88-vdW": [-0.35, 1.03, 2.4, 4.2, 5.5], "RPBE": [-0.44, 1.01, 2.6, 4.4, 5.7], "bonds_at_the_saddle": "N–H 1.66 Å", "log10_prefactor": 13.3}, {"step": "CH2C(CH2)NH* + H* → CH2C(CH2)NH2*", "times": "2/3", "rev-vdW-DF2": [0.28, 1.07, 2.4, 4.3, 5.7], "r²SCAN+rVV10": [0.37, 1.17, 1.3, 3.4, 4.9], "optB88-vdW": [0.33, 1.1, 2.1, 4.1, 5.5], "RPBE": [0.22, 1.0, 3.1, 4.9, 6.2], "bonds_at_the_saddle": "N–H 1.49 Å", "log10_prefactor": 13.7}, {"step": "CH2C(CH2)NH2* + H* → CH3C(CH2)NH2*", "times": "2/3", "rev-vdW-DF2": [0.27, 0.87, 5.1, 6.6, 7.7], "r²SCAN+rVV10": [0.41, 1.0, 3.7, 5.4, 6.7], "optB88-vdW": [0.29, 0.87, 5.1, 6.6, 7.7], "RPBE": [0.12, 0.76, 6.2, 7.5, 8.5], "bonds_at_the_saddle": "C–H 1.66 Å", "log10_prefactor": 14.2}, {"step": "CH3C(CH2)N* + H* → CH3C(CH2)NH*", "times": "2", "rev-vdW-DF2": [-0.18, 1.08, 2.1, 4.0, 5.4], "r²SCAN+rVV10": [-0.07, 1.23, 0.6, 2.8, 4.3], "optB88-vdW": [-0.14, 1.14, 1.6, 3.6, 5.0], "RPBE": [-0.31, 1.14, 1.5, 3.5, 4.9], "bonds_at_the_saddle": "N–H 1.50 Å", "log10_prefactor": 13.6}, {"step": "CH3C(CH2)NH* + H* → CH3C(CH2)NH2*", "times": "2", "rev-vdW-DF2": [0.32, 0.94, 3.6, 5.3, 6.5], "r²SCAN+rVV10": [0.39, 1.0, 3.0, 4.8, 6.0], "optB88-vdW": [0.38, 0.97, 3.3, 5.1, 6.3], "RPBE": [0.25, 0.87, 4.4, 5.9, 7.0], "bonds_at_the_saddle": "N–H 1.49 Å", "log10_prefactor": 13.6}, {"step": "CH3C(CH2)NH2* → CH3C(CH2)NH2(g)", "times": "8/3", "rev-vdW-DF2": [1.14, 1.14, 5.7, 7.7, 9.0], "r²SCAN+rVV10": [1.33, 1.33, 3.7, 6.0, 7.6], "optB88-vdW": [1.15, 1.15, 5.6, 7.6, 8.9], "RPBE": [0.35, 0.35, 13.0, 13.1, 13.1], "log10_prefactor": 17.7}, {"step": "CHC* + H* → C2H2*", "times": "2", "rev-vdW-DF2": [-0.86, 0.69, 6.3, 7.4, 8.3], "r²SCAN+rVV10": [-0.88, 0.79, 5.2, 6.6, 7.5], "optB88-vdW": [-0.81, 0.75, 5.6, 6.9, 7.8], "RPBE": [-0.79, 0.72, 5.9, 7.1, 8.0], "bonds_at_the_saddle": "C–H 1.50 Å", "log10_prefactor": 13.5}, {"step": "C2H2* + H* → CH2CH*", "times": "2", "rev-vdW-DF2": [-0.37, 1.01, 3.2, 5.0, 6.2], "r²SCAN+rVV10": [-0.29, 1.2, 1.1, 3.3, 4.8], "optB88-vdW": [-0.42, 1.03, 3.0, 4.8, 6.0], "RPBE": [-0.61, 1.0, 3.3, 5.0, 6.3], "bonds_at_the_saddle": "C–H 1.81 Å", "log10_prefactor": 13.8}, {"step": "CH2CH* + H* → C2H4*", "times": "2", "rev-vdW-DF2": [-0.43, 0.95, 2.3, 3.9, 5.1], "r²SCAN+rVV10": [-0.36, 1.05, 1.2, 3.0, 4.3], "optB88-vdW": [-0.38, 1.08, 0.9, 2.8, 4.1], "RPBE": [-0.35, 1.18, -0.2, 1.9, 3.3], "bonds_at_the_saddle": "C–H 1.72 Å", "log10_prefactor": 12.3}, {"step": "C2H4* → C2H4(g)", "times": "2", "rev-vdW-DF2": [1.13, 1.13, 5.5, 7.4, 8.8], "r²SCAN+rVV10": [1.31, 1.31, 3.6, 5.9, 7.5], "optB88-vdW": [1.15, 1.15, 5.3, 7.3, 8.7], "RPBE": [0.57, 0.57, 11.5, 12.4, 13.0], "log10_prefactor": 17.4}, {"step": "Ni* → Ni(s)", "reaction_energy_eV": {"rev-vdW-DF2": 0.28, "r²SCAN+rVV10": 0.28, "optB88-vdW": 0.23, "RPBE": 0.4}}, {"step": "1/2 Ni(s) + Si* → 1/2 NiSi2(s)", "times": "2", "reaction_energy_eV": {"rev-vdW-DF2": -0.59, "r²SCAN+rVV10": -0.73, "optB88-vdW": -0.47, "RPBE": -0.49}}]}, {"dose": "SiH3N(CH3)2", "sum": "2 SiH3N(CH3)2(g) + 4/3 CH2C(CH2)N* → 4/3 CH3C(CH2)NH2(g) + 2 CH3NCH2(g) + 2 H2(g) + 2 Si*", "steps": [{"step": "SiH3N(CH3)2(g) → SiH3N(CH3)2*", "times": "2", "rev-vdW-DF2": [-0.93, 0.0, 5.0, 4.9, 4.9], "r²SCAN+rVV10": [-1.06, 0.0, 5.0, 4.9, 4.9], "optB88-vdW": [-0.97, 0.0, 5.0, 4.9, 4.9], "RPBE": [0.16, 0.16, -2.8, -2.2, -1.8]}, {"step": "SiH3N(CH3)2* → SiH2N(CH3)2* + H*", "times": "2", "rev-vdW-DF2": [-0.44, 0.28, 9.4, 9.8, 10.1], "r²SCAN+rVV10": [-0.59, 0.29, 9.2, 9.7, 10.0], "optB88-vdW": [-0.43, 0.33, 8.9, 9.4, 9.7], "RPBE": [-0.47, 0.32, 8.9, 9.4, 9.8], "bonds_at_the_saddle": "Si–H 1.58 Å", "log10_prefactor": 12.2}, {"step": "SiH2N(CH3)2* → N(CH3)2* + SiH2*", "times": "2", "rev-vdW-DF2": [0.02, 0.31, 10.6, 11.1, 11.5], "r²SCAN+rVV10": [0.0, 0.32, 10.5, 11.0, 11.4], "optB88-vdW": [0.05, 0.33, 10.4, 10.9, 11.4], "RPBE": [-0.12, 0.3, 10.7, 11.2, 11.6], "bonds_at_the_saddle": "N–Si 2.97 Å", "log10_prefactor": 13.8}, {"step": "N(CH3)2* → CH3NCH2* + H*", "times": "2", "rev-vdW-DF2": [0.59, 0.97, 3.5, 5.1, 6.2], "r²SCAN+rVV10": [0.58, 1.0, 3.2, 4.8, 6.0], "optB88-vdW": [0.56, 0.99, 3.3, 4.9, 6.0], "RPBE": [0.62, 1.03, 2.8, 4.5, 5.7], "bonds_at_the_saddle": "C–H 1.82 Å", "log10_prefactor": 13.6}, {"step": "CH3NCH2* → CH3NCH2(g)", "times": "2", "rev-vdW-DF2": [1.36, 1.36, 3.8, 6.1, 7.8], "r²SCAN+rVV10": [1.5, 1.5, 2.3, 4.9, 6.7], "optB88-vdW": [1.41, 1.41, 3.2, 5.7, 7.4], "RPBE": [0.59, 0.59, 11.9, 12.9, 13.1], "log10_prefactor": 18.1}, {"step": "SiH2* → SiH* + H*", "times": "2", "rev-vdW-DF2": [-0.1, 0.39, 9.5, 10.1, 10.5], "r²SCAN+rVV10": [-0.14, 0.42, 9.1, 9.8, 10.3], "optB88-vdW": [-0.12, 0.42, 9.2, 9.9, 10.3], "RPBE": [-0.13, 0.37, 9.7, 10.3, 10.7], "bonds_at_the_saddle": "Si–H 1.98 Å", "log10_prefactor": 13.5}, {"step": "SiH* → Si* + H*", "times": "2", "note": "Its lowest proposed path only rose, with no saddle, so the barrier is a lower bound for that path.", "rev-vdW-DF2": [-0.28, 0.14, 11.8, 12.0, 12.2], "r²SCAN+rVV10": [-0.3, 0.19, 11.3, 11.6, 11.8], "optB88-vdW": [-0.32, 0.14, 11.8, 12.0, 12.2], "RPBE": [-0.33, 0.14, 11.8, 12.0, 12.1], "log10_prefactor": 13.2}, {"step": "CH2C(CH2)N* + H* → CH2C(CH2)NH*", "times": "4/3", "values": "as above"}, {"step": "CH2C(CH2)NH* + H* → CH2C(CH2)NH2*", "times": "4/3", "values": "as above"}, {"step": "CH2C(CH2)NH2* + H* → CH3C(CH2)NH2*", "times": "4/3", "values": "as above"}, {"step": "CH3C(CH2)NH2* → CH3C(CH2)NH2(g)", "times": "4/3", "values": "as above"}, {"step": "2 H* → H2*", "times": "2", "rev-vdW-DF2": [0.52, 1.32, 0.0, 2.3, 3.9], "r²SCAN+rVV10": [0.79, 1.58, -2.8, 0.0, 1.9], "optB88-vdW": [0.54, 1.36, -0.5, 1.9, 3.5], "RPBE": [0.45, 1.36, -0.5, 1.9, 3.5], "bonds_at_the_saddle": "H–H 1.08 Å", "log10_prefactor": 13.9}, {"step": "H2* → H2(g)", "times": "2", "rev-vdW-DF2": [0.05, 0.05, 11.3, 11.2, 11.1], "r²SCAN+rVV10": [0.04, 0.04, 11.4, 11.3, 11.2], "optB88-vdW": [0.06, 0.06, 11.1, 11.1, 11.0], "RPBE": [-0.02, 0.0, 12.0, 11.8, 11.6], "log10_prefactor": 11.6}]}]}, "competing_reactions": {"fastest_steps_of_each_reactant_and_ligand": {"Ni(iPr-dad)2*": [{"step": "Ni(iPr-dad)2* → Ni(iPr-dad)2(g)", "rev-vdW-DF2": [1.28, 1.28, 5.9, 8.1, 9.6], "r²SCAN+rVV10": [1.39, 1.39, 4.7, 7.1, 8.8], "optB88-vdW": [1.49, 1.49, 3.6, 6.2, 8.0], "RPBE": [-0.45, 0.0, 13.0, 13.1, 13.1], "log10_prefactor": 19.3}, {"step": "Ni(iPr-dad)2* → Ni(iPr-dad)* + iPr-dad*", "values": "as above"}, {"step": "Ni(iPr-dad)2* → Ni(CH3CH(CH3)NCHCNCH(CH3)CH3)(iPr-dad)* + H*", "rev-vdW-DF2": [-2.12, 1.25, 1.0, 3.1, 4.5], "r²SCAN+rVV10": [-2.51, 1.27, 0.9, 2.9, 4.4], "optB88-vdW": [-2.08, 1.31, 0.4, 2.6, 4.1], "RPBE": [-1.0, 1.23, 1.2, 3.2, 4.7], "bonds_at_the_saddle": "C–H 1.60 Å", "log10_prefactor": 14.1}], "SiH3N(CH3)2*": [{"step": "SiH3N(CH3)2* → SiH3N(CH3)2(g)", "rev-vdW-DF2": [0.93, 0.93, 9.1, 10.6, 11.6], "r²SCAN+rVV10": [1.06, 1.06, 7.8, 9.5, 10.7], "optB88-vdW": [0.97, 0.97, 8.7, 10.3, 11.4], "RPBE": [-0.16, 0.0, 13.0, 13.1, 13.1], "log10_prefactor": 18.8}, {"step": "SiH3N(CH3)2* → SiH2N(CH3)2* + H*", "values": "as above"}, {"step": "SiH3N(CH3)2* → N(CH3)2* + SiH3*", "note": "Its top isn't a converged saddle, but is held where a learned potential's was.", "rev-vdW-DF2": [-0.47, 0.41, 9.1, 9.7, 10.1], "r²SCAN+rVV10": [-0.55, 0.43, 8.9, 9.5, 10.0], "optB88-vdW": [-0.5, 0.45, 8.7, 9.4, 9.8], "RPBE": [-0.7, 0.4, 9.2, 9.8, 10.2], "log10_prefactor": 13.3}], "iPr-dad*": [{"step": "iPr-dad* → CH3CH(CH3)NCHCNCH(CH3)CH3* + H*", "values": "as above"}, {"step": "iPr-dad* → CH3CH(CH3)NCHCH* + CH3CH(CH3)N*", "rev-vdW-DF2": [0.41, 1.45, -2.2, 0.3, 2.2], "r²SCAN+rVV10": [0.54, 1.55, -3.3, -0.6, 1.4], "optB88-vdW": [0.35, 1.46, -2.3, 0.3, 2.1], "RPBE": [0.41, 1.61, -4.0, -1.1, 0.9], "bonds_at_the_saddle": "C–N 2.00 Å", "log10_prefactor": 13.1}, {"step": "iPr-dad* → iPr-dad(g)", "rev-vdW-DF2": [2.68, 2.68, -8.4, -3.6, -0.2], "r²SCAN+rVV10": [2.99, 2.99, -11.7, -6.3, -2.6], "optB88-vdW": [2.84, 2.84, -10.0, -5.0, -1.4], "RPBE": [0.89, 0.89, 10.7, 12.1, 13.1], "log10_prefactor": 20.0}]}, "the_precursor_alone": {"about": "One dose and purge of the precursor on the clean face at 400 °C, in rev-vdW-DF2's simulation.", "gases_given_off_less_taken_up_per_nm2": {"H2(g)": 2.1, "C2H4(g)": 1.6, "CH3C(CH2)NH2(g)": 1.5, "C2H2(g)": 1.0, "Ni(iPr-dad)2(g)": -1.0, "CH2CNH(g)": 0.98, "HCN(g)": 0.31}, "left_on_each_nm2": {"Si*": 1.5, "CH2C(CH2)N*": 1.1, "CH3*": 0.68, "CHCN*": 0.24}, "one_of_its_routes": "NiSi2(s) + Ni(iPr-dad)2(g) → 2 NiSi(s) + 2 CH3C(CH2)NH2(g) + 2 CH2C(CH2)N* + 2 C2H2(g) + 3 H2(g)", "steps": [{"step": "Ni(iPr-dad)2(g) → Ni(iPr-dad)2*", "values": "as above"}, {"step": "Ni(iPr-dad)2* → Ni(iPr-dad)* + iPr-dad*", "values": "as above"}, {"step": "Ni(iPr-dad)* → Ni* + iPr-dad*", "values": "as above"}, {"step": "iPr-dad* → CH3CH(CH3)NCHCNCH(CH3)CH3* + H*", "times": "2", "values": "as above"}, {"step": "CH3CH(CH3)NCHCNCH(CH3)CH3* → CH3CH(CH3)NCHCNC(CH3)CH3* + H*", "times": "2", "values": "as above"}, {"step": "CH3CH(CH3)NCHCNC(CH3)CH3* → CH3CH(CH3)NCHCNC(CH2)CH3* + H*", "times": "2", "values": "as above"}, {"step": "CH3CH(CH3)NCHCNC(CH2)CH3* → CH3CH(CH3)NCHC* + CH3C(CH2)N*", "times": "2", "values": "as above"}, {"step": "CH3CH(CH3)NCHC* → CH3C(CH3)NCHC* + H*", "times": "2", "values": "as above"}, {"step": "CH3C(CH3)NCHC* → CH3C(CH2)NCHC* + H*", "times": "2", "values": "as above"}, {"step": "CH3C(CH2)NCHC* → CH2C(CH2)NCHC* + H*", "times": "2", "values": "as above"}, {"step": "CH2C(CH2)NCHC* → CH2C(CH2)N* + CHC*", "times": "2", "values": "as above"}, {"step": "CH3C(CH2)N* + H* → CH3C(CH2)NH*", "times": "2", "values": "as above"}, {"step": "CH3C(CH2)NH* + H* → CH3C(CH2)NH2*", "times": "2", "values": "as above"}, {"step": "CH3C(CH2)NH2* → CH3C(CH2)NH2(g)", "times": "2", "values": "as above"}, {"step": "CHC* + H* → C2H2*", "times": "2", "values": "as above"}, {"step": "C2H2* → C2H2(g)", "times": "2", "rev-vdW-DF2": [1.91, 1.91, -2.3, 1.1, 3.5], "r²SCAN+rVV10": [2.12, 2.12, -4.6, -0.8, 1.9], "optB88-vdW": [1.86, 1.86, -1.7, 1.6, 3.9], "RPBE": [1.28, 1.28, 4.4, 6.7, 8.2], "log10_prefactor": 17.9}, {"step": "2 H* → H2*", "times": "3", "values": "as above"}, {"step": "H2* → H2(g)", "times": "3", "values": "as above"}, {"step": "Ni* → Ni(s)", "values": "as above"}, {"step": "NiSi2(s) → NiSi(s) + Si*", "times": "2", "reaction_energy_eV": {"rev-vdW-DF2": 0.1, "r²SCAN+rVV10": 0.3, "optB88-vdW": -0.01, "RPBE": 0.04}}, {"step": "1/2 Ni(s) + Si* → 1/2 NiSi2(s)", "times": "2", "values": "as above"}]}, "by_thermodynamics": {"about": "Each reactant's most favourable overall reaction by itself or with the film, whatever its rate, among the calculated solids and this network's gases, by rev-vdW-DF2's free energy at 300 °C.", "Ni(iPr-dad)2": {"reaction": "20 NiSi2(s) + Ni(iPr-dad)2(g) → Si3N4(s) + 21 NiSi(s) + 16 SiC(s) + 16 H2(g)", "electronic energy, and free energy at 200, 300 and 400 °C with each gas at 1 bar, in eV": {"rev-vdW-DF2": [-14.26, -24.87, -26.33, -27.83], "r²SCAN+rVV10": [-13.74, -24.35, -25.81, -27.31], "optB88-vdW": [-16.44, -27.04, -28.51, -30.01], "RPBE": [-8.1, -18.71, -20.17, -21.67]}, "agreement": "The functionals agree on the sign at 300 °C, where they differ by up to 8.34 eV, or 33% of its mean size."}, "SiH3N(CH3)2": {"reaction": "7/4 NiSi2(s) + SiH3N(CH3)2(g) → 1/4 Si3N4(s) + 7/4 NiSi(s) + 2 SiC(s) + 9/2 H2(g)", "electronic energy, and free energy at 200, 300 and 400 °C with each gas at 1 bar, in eV": {"rev-vdW-DF2": [-2.16, -4.37, -4.69, -5.01], "r²SCAN+rVV10": [-2.15, -4.36, -4.67, -5.0], "optB88-vdW": [-2.39, -4.6, -4.91, -5.24], "RPBE": [-0.97, -3.18, -3.5, -3.82]}, "agreement": "The functionals agree on the sign at 300 °C, where they differ by up to 1.41 eV, or 32% of its mean size."}}, "decomposition_in_the_gas": {"method": "Single points in Gaussian bases in our DFT code, on PBE0-D3(BJ) structures, for the single steps that a search with the learned potential OrbMol-v2 found likeliest. Saddles have transition-state theory's rates, and bonds that break without one a ceiling, from rejoining at every collision. The rates are for 10 Pa of the vapour in 100 Pa of N2, and are forward ones alone, so less is lost where the products rejoin. Surfaces, chains and routes of several steps aren't counted, and can be far faster. Against 5 measured rates of silanes' and aluminium alkyls' eliminations at high pressure, the rates were off by a mean factor of 18.1 in ωB97M-V, 19.8 in PBE0-D3(BJ) and 86.0 in r²SCAN-D4. As free-energy barriers, in ωB97M-V, 8 differences between them of over 0.2 eV (0.68 on average) were 29% off, and 100% had the right sign. So ωB97M-V missed our pass mark (tenfold, with differences under 50% off and 85% right in sign). No transition metal's rate was checked, nor the slowing at low pressure. These rates aren't in the simulation.", "Ni(iPr-dad)2": {"fastest_at_400_°C": "Ni(iPr-dad)2 → Ni(iPr-dad) + iPr-dad", "doubts": ["Some of these results are doubtful; see the notes after them."], "log10 of a ceiling on the calculated channels' forward rate per second at 200, 300 and 400 °C": {"ωB97M-V": [-4.8, -0.2, 3.0], "PBE0-D3(BJ)": [-4.6, -0.4, 2.6], "r²SCAN-D4": [-3.1, 0.8, 3.5], "ωB97M(2)": [-3.0, 1.3, 4.3]}, "notes_on_the_results": {"doubts": ["The fastest channel, Ni(iPr-dad)2 → Ni(iPr-dad) + iPr-dad, needs a change of spin, so its real rate may be lower by many powers of ten."]}}, "SiH3N(CH3)2": {"fastest_at_400_°C": "SiH3N(CH3)2 → SiHN(CH3)2 + H2", "log10 of the calculated channels' forward rate per second at 200, 300 and 400 °C": {"ωB97M-V": [-14.8, -9.8, -6.3], "PBE0-D3(BJ)": [-13.4, -8.7, -5.3], "r²SCAN-D4": [-12.9, -8.3, -4.9], "ωB97M(2)": [-15.8, -10.6, -7.0], "CCSD(T)": [-15.0, -10.0, -6.5]}}}}, "simulated_growth": {"about": "Simulated every 25 °C. Growth is the metal's atoms a nm² in the last cycle, and counts from 0.15. It's unlimited, as in chemical vapour deposition, if it's over 30 or if a dose of the precursor by itself still deposits over a quarter as much after 200 to 1,900 s of it, on the shared steps, which lack any traps or routes that this cycle's add. That deposit may then still be changing, by tenfold or more. What one reactant deposits otherwise is named at about that share, and etching is a net loss of the metal. Such rates assume an endless supply of gas. Self-limited growth needn't be saturated, since the cycle may clear the residues that stop a reactant by itself. A window is where growth is self-limited, the metal's share of the deposit is within 9 at.% of the film's, the precursor doesn't go on depositing with its residues, and no foreign solid is named. One is named only if it's favoured at the end of every dose (in unlimited growth, of the precursor's), among the elements and the incomplete set of compounds, nearly all binary, that were calculated. The face also has to hold over one atom a nm² of each of its foreign elements, even if only in whole ligands, so a solid may be favoured within a window too. Of several, the one that gains most for each of its atoms is named, though another may be more stable. All four functionals put every checked deposition from a halide, a carbonyl or RuO4 too far uphill, by about half of its enthalpy's mean size, so a lack of growth, or etching, may be false even where they agree.", "doubt": "Any metal from the precursor by itself grows at this compound face's rates, though it would soon cover the face, so such growth may be false. The precursor's carbon has no sink in the model's main runs, so any that stays shuts the face, and limits the growth by assumption. A lack of deposition by the precursor alone, or a window's upper end, is therefore no sign that it's stable. In the other limit, if its carbon can also become graphite with no barrier, which may be too easy, the precursor alone first goes on depositing at 400 °C in rev-vdW-DF2. Only bare C atoms and chains become graphite, so any other fragments can jam the face, and delay that by over 100 K. ", "rev-vdW-DF2": {"outcomes": {"50 to 150 °C": "no growth of NiSi2", "175 to 225 °C": "no growth of NiSi2, with solid SiC favoured", "250 °C": "self-limited growth, with solid SiC favoured", "275 °C": "no growth of NiSi2, with solid SiC favoured", "300 to 325 °C": "no growth of NiSi2, with solid C favoured", "350 to 375 °C": "self-limited growth, with solid C favoured", "400 to 600 °C": "unlimited growth, with solid C favoured", "625 to 650 °C": "unlimited growth"}, "°C": [100, 150, 200, 250, 300, 350, 400], "Ni in a cycle": [0, 0, 0.039, 0.32, 0.02, 0.28, 0.72], "Si in a cycle": [0, 0, 0.077, 0.64, 0.041, 0.55, 1.4], "Ni from the precursor alone, with no sink for its carbon": [0, 0, 0, 0, 0, 0.023, 0.32], "Ni from the precursor alone, if its residues can form solids, and its carbon graphite, with no barrier": [0, 0, 0, 0, 0, 0.024, 0.33], "still_changing_in_the_last_cycle": "75, 200 and 275 °C", "earlier_cycles_that_did_grow_where_the_last_doesn't,_if_ten_or_more": {"225 °C": 14, "275 °C": 89, "300 °C": 23, "325 °C": 12}, "C left in broken ligands by its first dose": [1.6, 4.6, 11, 9.9, 8.2, 7.3, 4.5], "at_225_°C_where_the_cycles_give_no_growth": {"left_on_each_nm2": {"Si*": 16, "C2H5*": 2.2, "CH2C(CH2)NH*": 1.5, "CH2C(CH2)N*": 0.43}, "most_limiting_step": "C2H5* → C2H4* + H*, in the dose and purge of SiH3N(CH3)2. Its barrier on the bare face is 1.76 eV. Made ten times faster both ways, it raises the growth a few cycles later from 0.12 to 0.3, the most of 25 tried that pile up no residue. Over the last 20 of 200 more cycles the mean growth is 0.3 with that haste, and 0.12 without."}}, "r²SCAN+rVV10": {"outcomes": {"50 to 250 °C": "no growth of NiSi2", "275 to 325 °C": "no growth of NiSi2, with solid SiC favoured", "350 to 375 °C": "no growth of NiSi2, with solid C favoured", "400 °C": "self-limited growth, with solid C favoured", "425 to 650 °C": "unlimited growth, with solid C favoured"}, "°C": [100, 150, 200, 250, 300, 350, 400], "Ni in a cycle": [0, 0, 0, 0, 0, 0.019, 0.2], "Si in a cycle": [0, 0, 0, 0, 0, 0.039, 0.4], "Ni from the precursor alone, with no sink for its carbon": [0, 0, 0, 0, 0, 0, 0.011], "Ni from the precursor alone, if its residues can form solids, and its carbon graphite, with no barrier": [0, 0, 0, 0, 0, 0, 0], "still_changing_in_the_last_cycle": "175 and 275 °C", "C left in broken ligands by its first dose": [4.3, 7.6, 12, 10, 8.6, 7.5, 6.5], "at_375_°C_where_the_cycles_give_no_growth": {"left_on_each_nm2": {"Si*": 16, "CH3*": 1.6, "CH2C(CH2)N*": 0.96, "CHCN*": 0.081}, "most_limiting_step": "CH3* → CH3(g), in the dose and purge of SiH3N(CH3)2. Its barrier on the bare face is 2.71 eV. Made ten times faster both ways, it raises the growth a few cycles later from 0.063 to 0.18, the most of 34 tried that pile up no residue. Over the last 20 of 200 more cycles the mean growth is 0.18 with that haste, and 0.063 without."}}, "optB88-vdW": {"outcomes": {"50 to 150 °C": "no growth of NiSi2", "175 to 200 °C": "no growth of NiSi2, with solid Si3N4 favoured", "225 to 275 °C": "no growth of NiSi2, with solid SiC favoured", "300 to 325 °C": "no growth of NiSi2, with solid C favoured", "350 to 375 °C": "self-limited growth, with solid C favoured", "400 to 650 °C": "unlimited growth, with solid C favoured"}, "°C": [100, 150, 200, 250, 300, 350, 400], "Ni in a cycle": [0, 0, 0.013, 0.14, 0.014, 0.7, 1.4], "Si in a cycle": [0.0062, 0, 0.026, 0.27, 0.027, 1.4, 2.8], "Ni from the precursor alone, with no sink for its carbon": [0, 0, 0, 0, 0, 0.023, 0.54], "Ni from the precursor alone, if its residues can form solids, and its carbon graphite, with no barrier": [0, 0, 0, 0, 0, 0.025, 0.58], "still_changing_in_the_last_cycle": "75 to 100, 150 and 225 to 300 °C", "earlier_cycles_that_did_grow_where_the_last_doesn't,_if_ten_or_more": {"75 °C": 39, "100 °C": 12, "250 °C": 68, "275 °C": 97, "300 °C": 44, "325 °C": 52}, "C left in broken ligands by its first dose": [0.22, 3.7, 10, 10, 10, 11, 7.7], "at_325_°C_where_the_cycles_give_no_growth": {"left_on_each_nm2": {"Si*": 16, "CH2C(CH2)N*": 2.2, "CH3*": 1.6, "CH2C(CH2)NH*": 0.057}, "most_limiting_step": "CH2C(CH2)NH2* + H* → CH3C(CH2)NH2*, in the dose and purge of Ni(iPr-dad)2. Its barrier on the bare face is 0.87 eV. Made ten times faster both ways, it raises the growth a few cycles later from 0.13 to 1.4, the most of 34 tried that pile up no residue. Over the last 20 of 200 more cycles the mean growth is 1.1 with that haste, and 0.12 without."}}, "RPBE": {"outcomes": {"50 to 650 °C": "no growth of NiSi2"}, "°C": [100, 150, 200, 250, 300, 350, 400], "Ni in a cycle": [0, 0, 0, 0, 0, 0, 0], "Si in a cycle": [0, 0, 0, 0, 0, 0, 0], "Ni from the precursor alone, with no sink for its carbon": [0, 0, 0, 0, 0, 0, 0], "Ni from the precursor alone, if its residues can form solids, and its carbon graphite, with no barrier": [0, 0, 0, 0, 0, 0, 0], "C left in broken ligands by its first dose": [0, 0, 0, 0, 0, 0, 0], "at_400_°C_where_the_cycles_give_no_growth": {"left_on_each_nm2": {"Si*": 1.5}, "most_limiting_step": "SiH3N(CH3)2* → N(CH3)2* + SiH3*, in the dose and purge of SiH3N(CH3)2. Its barrier on the bare face is 0.40 eV. Made ten times faster both ways, it raises the growth a few cycles later from 2.9e-07 to 2.4e-06, the most of 10 tried that pile up no residue. Over the last 20 of 200 more cycles the mean growth is 6.7e-06 with that haste, and 3.4e-07 without."}}, "rev-vdW-DF2, if every adsorbate crowds every other": {"50 to 425 °C": "no growth of NiSi2", "450 to 650 °C": "no growth of NiSi2; the precursor by itself deposits more if its residues can form Ni3C (which is unstable to its elements at 300 °C, and so stands for an impure film)"}}, "one_simulated_cycle": {"about": "Cycle 100 of rev-vdW-DF2's simulation at 350 °C, on each nm². Only the largest amounts are given.", "doses": [{"dose": "Ni(iPr-dad)2", "gases_given_off_less_taken_up": {"H2(g)": 0.57, "CH3C(CH2)NH2(g)": 0.44, "C2H4(g)": 0.35, "Ni(iPr-dad)2(g)": -0.28, "C2H2(g)": 0.24, "CH2CNH(g)": 0.13}, "left_after_its_purge": {"Si*": 15, "CH3*": 1.5, "CH2C(CH2)N*": 1.2, "CH2C(CH2)NH*": 0.079}, "change_in_solids": {"NiSi2(s)": 0.27}}, {"dose": "SiH3N(CH3)2", "gases_given_off_less_taken_up": {"SiH3N(CH3)2(g)": -0.55, "CH3NCH2(g)": 0.55, "H2(g)": 0.45, "CH3C(CH2)NH2(g)": 0.44, "CH2CNH(g)": 0.089, "C2H4(g)": 0.079, "HCN(g)": 0.01}, "left_after_its_purge": {"Si*": 16, "CH3*": 1.4, "CH2C(CH2)N*": 0.72}, "change_in_solids": {}}]}, "simulated_window_up_to_400_°C": {"rev-vdW-DF2": "none", "r²SCAN+rVV10": "none", "optB88-vdW": "none", "RPBE": "none", "agreement": "No functional has one.", "rev-vdW-DF2, if every adsorbate crowds every other": "none", "self-limited growth, without the window's other conditions": {"rev-vdW-DF2": "250 and 350 to 375 °C", "r²SCAN+rVV10": "400 °C", "optB88-vdW": "350 to 375 °C", "RPBE": "none"}}}